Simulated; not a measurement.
{"formula": "BaBiAlO4", "space_group": "P2_1/m", "property": "Bader charges", "method": {"name": "r²SCAN, with Bader's analysis of the density", "program": "our DFT code", "known_error": "In our tests on over 100 crystals, our DFT code's and VASP's mean charges of an element differed by 0.01 e in the median, and by about 0.3 e at most, in perchlorates, where our DFT code's match a calculation with all the electrons."}, "notes": ["Sites are numbered by element in the order of the structure's list, and are given only where an element's atoms differ by 0.05 e or more.", "A Bader charge is not an oxidation state: in a salt it's usually smaller, and in an alloy it also counts how the atoms share the space.", "Our own script averages the atoms' charges, and gives any maximum of the density on a bond between two like atoms of a non-metal or metalloid to those atoms.", "The values leave out spin–orbit coupling.", "The remaining notes are on the crystal's structure and ground state.", "With spin–orbit coupling a gap in r²SCAN is usually too narrow, so it needn't be nearer the real one than the gap without."], "structure": {"cell": {"a": 6.284, "b": 5.793, "c": 7.434, "beta": 114.85}, "sites": [["Ba", "2e", 0.2033, 0.25, 0.4664], ["Bi", "2e", 0.3012, 0.25, 0.0318], ["Al", "2e", 0.7785, 0.25, 0.799], ["O", "2e", 0.952, 0.25, 0.6673], ["O", "2e", 0.9771, 0.25, 0.0538], ["O", "4f", 0.4129, 0.5097, 0.2548]], "relaxed_in": "r²SCAN", "starting_structure": "a calculated one from the Alexandria database"}, "values": {"mean_charges_e": {"Ba": 1.62, "Bi": 1.81, "Al": 2.54, "O": -1.49}, "charges_of_unlike_sites_e": {"O1": -1.57, "O2": -1.45, "O3": -1.47}, "mean_basin_volumes_Å3": {"Ba": 25.5, "Bi": 23.5, "Al": 3.5, "O": 17.4}}, "ground_state": {"method": "r²SCAN", "program": "our DFT code", "energy_above_hull_meV_per_atom": 86, "magnetic_order": "none"}, "notes_on_the_results": {"notes": ["The remaining notes are on the crystal's structure and ground state.", "Without spin–orbit coupling, a wide gap in r²SCAN of an oxide of Bi is typically within about 10% of the measured edge of absorption."]}, "run_times": {"this_property": ["Our DFT code, r²SCAN single point with Bader charges (14 atoms, 160 k-points): 34 s on 4 vCPUs (AMD EPYC)."]}}